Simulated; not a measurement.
{"formula": "C13H9BrO", "space_group": "P-1", "property": "effective masses", "method": {"name": "r²SCAN+rVV10 without spin–orbit coupling or phonons, as the bare bands' conductivity masses, averaged over each edge's carriers at 300 K", "program": "The DFT code and BoltzTraP2 26.3.1"}, "notes": ["A carrier's mass is the harmonic mean over directions.", "The distance to the next band is the least at one k-point, among the states within 0.1 eV of the edge.", "A density-of-states mass gives the effective density of states at 300 K, and can lie under the conductivity mass where a band isn't parabolic.", "Values are capped at 50 mₑ. A heavier mass is only rough, and the interpolation's noise can make it far too light.", "Coordinates of k are in the reciprocal axes of the conventional cell.", "The remaining notes are on the crystal's structure and ground state.", "In a crystal of molecules, the gap in r²SCAN+rVV10 was typically 35 to 45% narrower than by G₀W₀ in our tests."], "structure": {"cell": {"a": 6.045, "b": 7.082, "c": 11.947, "alpha": 97.8, "beta": 97.81, "gamma": 91.15}, "sites": [["C", "2i", 0.0082, 0.1398, 0.1813], ["C", "2i", 0.0246, 0.2657, 0.4975], ["C", "2i", 0.0479, 0.8433, 0.7093], ["C", "2i", 0.1026, 0.2438, 0.3837], ["C", "2i", 0.1099, 0.3382, 0.7078], ["C", "2i", 0.1836, 0.2689, 0.6043], ["C", "2i", 0.2126, 0.2152, 0.1627], ["C", "2i", 0.2448, 0.3337, 0.8106], ["C", "2i", 0.3094, 0.3157, 0.3648], ["C", "2i", 0.3628, 0.3028, 0.2546], ["C", "2i", 0.3952, 0.1929, 0.606], ["C", "2i", 0.4555, 0.2585, 0.8092], ["C", "2i", 0.4675, 0.8137, 0.2916], ["H", "2i", 0.0547, 0.6036, 0.2936], ["H", "2i", 0.1066, 0.9341, 0.8894], ["H", "2i", 0.208, 0.8979, 0.6938], ["H", "2i", 0.1884, 0.3889, 0.8905], ["H", "2i", 0.2568, 0.2036, 0.0772], ["H", "2i", 0.304, 0.8734, 0.291], ["H", "2i", 0.4274, 0.3858, 0.435], ["H", "2i", 0.4552, 0.1373, 0.5275], ["H", "2i", 0.5225, 0.3609, 0.2408], ["O", "2i", 0.1761, 0.7219, 0.497], ["Br", "2i", 0.3535, 0.7395, 0.0506]], "relaxed_in": "r²SCAN+rVV10", "starting_structure": "a measured one from the Crystallography Open Database"}, "values": {"electron_mass_mₑ": 22, "electron_masses_by_direction_mₑ": {"at 19° from the normal to the ab plane": 12, "at 26° from [110]": 28, "at 18° from [1−10]": "over 50"}, "electron_density_of_states_mass_mₑ": 13, "effective_density_of_conduction_states_at_300_K_per_cm3": 1.1e+21, "conduction_bottom_at": "near k = (0.06, −0.22, 0.39)", "distance_to_the_next_conduction_band_eV": 0.15, "hole_mass_mₑ": 28, "hole_masses_by_direction_mₑ": {"at 28° from [111]": 19, "at 4° from [10−1]": 25, "at 17° from [1−10]": "over 50"}, "hole_density_of_states_mass_mₑ": 14, "effective_density_of_valence_states_at_300_K_per_cm3": 1.3e+21, "valence_top_at": "Γ", "distance_to_the_next_valence_band_eV": 0.0}, "ground_state": {"method": "r²SCAN+rVV10", "program": "dft", "energy_above_hull_meV_per_atom": 209, "magnetic_order": "none"}, "notes_on_the_results": {"notes": ["Electrons, whose edge lies at a point near k = (0.06, −0.22, 0.39): 12.0 mₑ at 19° from the normal to the ab plane, 28.0 at 26° from [110] and 67 at 18° from [1−10], with a harmonic mean of 22.4. Their density-of-states mass, with all bands and valleys, is 12.6 mₑ. At the edge's own wavevector, the next band lies 0.30 eV higher. Among the states within 0.1 eV of the edge, that vertical distance falls to about 0.15 eV.", "Holes, whose edge lies at Γ: 19.1 mₑ at 28° from [111], 25.2 at 4° from [10−1] and 62 at 17° from [1−10], with a harmonic mean of 27.7. Their density-of-states mass, with all bands and valleys, is 14.0 mₑ. At the edge's own wavevector, the next band lies 0.10 eV lower. Among the states within 0.1 eV of the edge, that vertical distance falls to zero."], "on_the_method": {"known_error": "We have no test on crystals of molecules or on bands as narrow as its electrons' and holes', whose masses depend strongly on the functional, and whose real carriers often hop as small polarons."}}, "run_times": {"this_property": ["r²SCAN+rVV10 single point with band energies, 5 runs (48 atoms, 24 k-points): from 6 s (bands at 1 k-point) to 36 s (bands at 320 k-points) on 16 vCPUs (AMD EPYC), summing to 1.8 min.", "BoltzTraP2, band interpolation and Boltzmann transport (48 atoms, 8 bands, 290 irreducible k-points): 3 s on 4 vCPUs (AMD EPYC).", "Together these used 28 vCPU-minutes."]}}